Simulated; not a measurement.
{"formula": "Y6Pt2Sn", "space_group": "Immm", "property": "optical response and colour of a metal", "method": {"name": "r²SCAN", "program": "dft", "known_error": "In our tests on 21 metals, its reflectance near 633 nm missed the measured one by 4 percentage points in the median, but by 19 to 28 in copper, TiN and AuAl₂, and in an earlier test by 38 in VN."}, "notes": ["The spectrum is that of independent particles, without local fields or spin–orbit coupling. The free electrons' damping isn't calculated, but taken as 0.1 eV. The transitions between bands are smeared by 0.1 eV, and their lifetimes, which would smooth peaks and dips, are left out.", "A reflectance is a flat surface's at normal incidence, and the colour is that of its mirror reflection in daylight. They and ε are means over polarisations. The film is free-standing and has that mean ε, and the sunlight is AM1.5G. The sphere is far smaller than the wavelength, and a value for a range is a mean over photon energy.", "The lowest plasmon is taken as the first energy at which ε₁ rises through zero with an ε₂ under 2, or under 5 if that zero is sharp. The strongest peak of energy loss can lie far higher. Over 8 eV ε₁ often grazes zero, so the plasmon can be many eV wide, and another zero could have counted. Its energy hasn't been tested against measurement."], "values": {"unscreened_plasma_energy_of_free_electrons_eV": 1.53, "least_unscreened_plasma_energy_over_polarisations_eV": 1.39, "polarisation_of_plasmon_and_onset": "along b", "lowest_plasmon_eV": 12.68, "interband_onset_eV": null, "reflectance_percent": {"450 nm": 43, "550 nm": 49, "633 nm": 54, "650 nm": 54}, "permittivity_at_633_nm": {"ε1": -2.6, "ε2": 16}, "interband_ε2": {"0.5 eV": 75, "0.75 eV": 46, "1 eV": 38, "1.25 eV": 27, "1.5 eV": 20, "2 eV": 15, "3 eV": 10, "5 eV": 7.6}, "plasmonic_quality_−ε1/ε2_at_633_nm": 0.16, "colour_CIELAB": {"L*": 76, "a*": 1, "b*": 6, "C*": 6}, "sunlight_absorbed_by_an_opaque_piece_percent": 45, "daylight_through_a_10_nm_film_percent": 32, "width_of_hyperbolic_range_eV": 0.0, "absorption_of_a_small_sphere_in_water_um2_per_um3": {"400 to 700 nm": 21, "700 to 1350 nm": 6.0}, "mean_interband_ε2_from_800_to_2500_nm": 38}, "structure": {"cell": {"a": 9.429, "b": 9.758, "c": 10.568}, "sites": [["Y", "8l", 0, 0.2984, 0.2319], ["Y", "8m", 0.1937, 0, 0.1684], ["Y", "8n", 0.2948, 0.3188, 0], ["Pt", "4g", 0, 0.1595, 0], ["Pt", "4i", 0, 0, 0.3648], ["Sn", "2b", 0, 0.5, 0.5], ["Sn", "2d", 0.5, 0, 0.5]], "relaxed_in": "r²SCAN", "starting_structure": "a guess, made by putting other elements into a known structure and scaling its cell"}, "ground_state": {"method": "r²SCAN", "program": "dft", "energy_above_hull_meV_per_atom": 64, "magnetic_order": "none"}, "notes_on_the_results": {"notes": ["The free electrons' plasma energy is 1.53 eV (1.4 along a, 1.6 along b and 1.6 along c). The plasmon is given for light polarised along b, where the crystal conducts best. That polarisation's ε₁ first rises through zero at 0.80 eV, but with an ε₂ of 46 that is too damped to count as a plasmon. The lowest zero that is sharp, or has little loss, is the plasmon at 12.68 eV.", "For light polarised along b, the ε₂ of the transitions between bands is already over 1 at 0.3 eV, the lowest energy that is looked at, so no onset is given. A clear window, in which it stays under 1 just above the plasmon, is looked for only where the plasmon lies under 5 eV.", "At 633 nm, by axis, ε is 0.30 + 17i along a, −4.7 + 12i along b and −3.3 + 17i along c. Depending on the polarisation, it reflects 51% along a, 55% along b and 55% along c, a contrast of 4 points.", "The absorption of a small sphere of it in water has no strong, clear peak between 0.5 and 5 eV, but rises to 66 μm² per μm³ by 5 eV. The sphere's plasmon needs ε₁ near −3.5 and a small ε₂.", "From 1.36 eV to 1.98 eV, ε₁ is negative for one polarisation and positive for another, and that is the widest of several such stretches. But to count as hyperbolic it has to be larger in size than ε₂ in both, and no such range is 0.05 eV wide. Within that stretch it comes nearest at 1.56 eV, where ε is 5.2 + 17i along a, −8.1 + 19i along b and −2.9 + 24i along c."]}, "run_times": {"this_property": ["r²SCAN single point with independent-particle optics (18 atoms, 5×5×5 k-mesh, 330 bands, k·p interpolation between the k-points): 78 s on 16 vCPUs (AMD EPYC)."]}}